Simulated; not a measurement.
{"formula": "Co2P2O7·2H2O", "space_group": "P2_1/c", "property": "orbital make-up of the electronic states", "method": {"name": "r²SCAN+U (U = 2.3 eV on Co), with Löwdin's projections of the states", "program": "our DFT code", "known_error": "In our tests on eleven compounds of Cr to Ni, VASP's U, which acts on other orbitals than our DFT code's, gave the d states 1 to 9 points more of the valence edge, in one made the lowest empty state another band's, and moved the d states' centre up by up to 0.4 eV and the anion's p down by up to 0.6 in the five where those were compared, while another choice of orbitals often changes a share by 10 to 60% of itself."}, "notes": ["Our DFT code projects the states on free atoms' orbitals, made orthogonal by Löwdin's method, and our own script averages over energy, so counts and shares are approximate.", "A shell's centre is the mean energy of the middle 80% of its filled states, over all its element's atoms, and its marks are the means around their 10% and 90% points. Its count includes its share of the bonds, so a formally empty shell has one too.", "What a shell has below the lowest energy that is counted, as in the 2s bands of N, O and F, is left out, so its count can be short.", "Energies are from the valence-band top, and states are counted down to −12 eV. A shell may have gaps between its marks, so its centre is a mean and needn't be a level. Weight in a distant band can pull a mark far out, and the centre too.", "The U lowers the filled states of the shell that it acts on and raises the empty ones, so these figures depend on its size.", "The shares of the highest filled and the lowest empty state are means over any states that are degenerate with them. Those within 0.3 eV can differ, since a flatter band nearby can outweigh that state.", "The rest of the states lies in shells that aren't named, such as most elements' outer s, or in no orbital, as between the atoms. Most metals' empty p shells aren't projected on, so their neighbours' counts and shares take in part of that weight.", "The remaining notes are on the crystal's structure and ground state.", "In our tests on oxides, the gap in r²SCAN with a U missed measured ones by 0.5 eV on average, and was about as often too wide as too narrow.", "r²SCAN+U can choose the wrong magnetic order, or give one to a crystal that really has none."], "caution": "The crystal's structure or ground state is in some doubt; see the notes after the results.", "structure": {"cell": {"a": 6.337, "b": 13.982, "c": 9.275, "beta": 127.68}, "sites": [["Co", "4e", 0.1836, 0.1118, 0.4174], ["Co", "4e", 0.2959, 0.747, 0.8488], ["H", "4e", 0.0364, 0.5509, 0.6919], ["H", "4e", 0.1511, 0.0255, 0.759], ["H", "4e", 0.364, 0.6026, 0.533], ["H", "4e", 0.4393, 0.1743, 0.8168], ["P", "4e", 0.1407, 0.1875, 0.0739], ["P", "4e", 0.3872, 0.584, 0.1494], ["O", "4e", 0.0331, 0.5032, 0.281], ["O", "4e", 0.0524, 0.2044, 0.1928], ["O", "4e", 0.0819, 0.6609, 0.6213], ["O", "4e", 0.194, 0.6446, 0.1567], ["O", "4e", 0.3227, 0.23, 0.6002], ["O", "4e", 0.3189, 0.0208, 0.6287], ["O", "4e", 0.3257, 0.0933, 0.1538], ["O", "4e", 0.4299, 0.6243, 0.0155], ["O", "4e", 0.491, 0.6522, 0.5614]], "relaxed_in": "r²SCAN+U (U = 2.3 eV on Co)", "starting_structure": "a calculated one from the Materials Project"}, "values": {"filled_shells": {"Co 3d": {"electrons_per_atom": 7.2, "centre_eV": -2.22, "lower_mark_eV": -5.2, "upper_mark_eV": -0.2}, "H 1s": {"electrons_per_atom": 0.3, "centre_eV": -7.5, "lower_mark_eV": -8.2, "upper_mark_eV": -4.6}, "P 3p": {"electrons_per_atom": 1.1, "centre_eV": -6.02, "lower_mark_eV": -9.2, "upper_mark_eV": -2.8}, "O 2p": {"electrons_per_atom": 5.1, "centre_eV": -3.92, "lower_mark_eV": -7.6, "upper_mark_eV": -1.3}}, "shares_within_0.3_eV_of_the_valence_band_top_percent": {"Co 3d": 77, "O 2p": 21, "the rest": 1}, "shares_within_0.3_eV_of_the_conduction_band_bottom_percent": {"Co 3d": 96, "O 2p": 3, "the rest": 1}, "shares_of_the_highest_filled_state_percent": {"Co 3d": 71, "O 2p": 28, "the rest": 1}, "shares_of_the_lowest_empty_state_percent": {"Co 3d": 96, "O 2p": 2, "the rest": 1}}, "ground_state": {"method": "r²SCAN+U", "program": "our DFT code", "energy_above_hull_meV_per_atom": 0, "magnetic_order": "antiferromagnetic"}, "notes_on_the_results": {"notes": ["The remaining notes are on the crystal's structure and ground state.", "The electrons with a U may settle in several states, and this is the lowest that a search found in this cell."]}, "run_times": {"this_property": ["Our DFT code, r²SCAN+U single point with density of states (136 atoms, 3×3×3 k-mesh, 144-point k-mesh for the density of states, spin-polarised): 34 min on 16 vCPUs (AMD EPYC)."]}}